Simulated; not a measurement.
{"formula": "Mg2CdZnSe4", "space_group": "I-42m", "property": "point defect", "of": {"defect": "interstitial H"}, "method": {"name": "HSE06 supercell at one k-point, with the atoms held where r²SCAN+rVV10 left them after a search in PBEsol, and corrected for its size", "program": "VASP 6.6.1, with our DFT code for the band gap and the permittivities, and pydefect 0.10.1 for the correction", "known_error": "Hydrogen's levels were 0.09 eV from measured ones on average in eight semiconductors."}, "notes": ["Charges from +1 to −1 were calculated, in a supercell of 48 atoms whose images lie 11.0 Å apart. There, at one mean-value k-point, away from Γ, VASP relaxed ten defect structures with PBEsol, and then, with r²SCAN+rVV10, the best at each charge that the defect held. A relaxation stops, often at its first step in the second functional, once it is predicted to gain under 4 meV more in the first or 8 meV in the second, and that gain is counted. One that runs out of steps may have up to 50 meV left. The size correction (after Kumagai and Oba) uses a static permittivity of 7.9 to 8.1 by axis.", "Only its likeliest places were calculated, so a lower one may have been missed. Only the nearest neighbours are listed, so longer bonds may be left out.", "The remaining notes are on the crystal's structure and ground state.", "The gap in r²SCAN+rVV10 is typically 20 to 30% too narrow, by our tests."], "caution": "Some of these results are doubtful; see the notes after them.", "structure": {"cell": {"a": 5.918, "c": 11.706}, "sites": [["Mg", "4d", 0, 0.5, 0.25], ["Cd", "2a", 0, 0, 0], ["Zn", "2b", 0, 0, 0.5], ["Se", "8i", 0.2359, 0.2359, 0.3755]], "relaxed_in": "r²SCAN+rVV10", "starting_structure": "a calculated one from the Alexandria database"}, "values": {"host_band_gap_eV": 2.71, "stable_charges": [1, -1], "transition_levels": [{"charges": "+1/-1", "above_valence_band_eV": 1.88, "below_conduction_band_eV": 0.84}]}, "ground_state": {"method": "r²SCAN+rVV10", "program": "our DFT code", "energy_above_hull_meV_per_atom": 20, "magnetic_order": "none"}, "notes_on_the_results": {"notes": ["VASP then ran HSE06 on four of the defect's structures and on the perfect cell, with the atoms held. Those are the states that were stable in r²SCAN or might become so, and the hybrid hasn't tested any other charge. The valence-band top is the perfect cell's highest level, moved by r²SCAN's step from its k-point to the true top, and the gap of 2.7 eV is HSE06's by our DFT code.", "As the Fermi level rises through the gap, the defect's charge goes from +1 to −1. (+1/−1) lies 1.88 eV above the valence-band top and 0.84 eV below the conduction-band bottom. It takes more than one electron at once (negative U), and there the charge 0 lies 0.70 eV higher.", "Counting from the valence-band top, the study from r²SCAN+rVV10's energies, in the same gap, has (+1/−1) at 1.75 eV.", "At a charge of +1, it has 1 Se at 1.48 Å, and one Zn atom has moved 0.7 Å away from it. At a charge of −1, it has 2 Mg at 2.01 Å and 1 Cd at 2.07 Å.", "HSE06 often makes so wide a gap too narrow, by a few tenths of an eV or, in the widest, by over 2 eV, so levels may lie further from one edge or both than is given, and one just inside the true gap may be missed."]}, "run_times": {"this_property": ["Our DFT code, r²SCAN single point, 2 runs (8 atoms): 6 s (75 k-points) and 11 s (200 k-points) on 4 vCPUs.", "Our DFT code, r²SCAN single point with band energies, 3 runs (8 atoms): from 5 s (75 k-points, bands at 3 k-points) to 17 s (75 k-points, bands at 49 k-points) on 4 vCPUs, summing to 30 s.", "Our DFT code, HSE06 single point (8 atoms, 75 k-points): 55 s on 16 vCPUs (AMD EPYC).", "Our DFT code, r²SCAN DFPT Γ-point phonons, permittivity and Born charges with their ground state (8 atoms, 75 k-points, further k-points of its own for the field's response): 23 s on 16 vCPUs (AMD EPYC).", "pydefect, finite-size charge corrections, 16 runs: 2 to 4 s each on 4 vCPUs (AMD EPYC), summing to 42 s.", "Its runs, timed or not, include those on the perfect crystal, and the semilocal search for the defect's structures."]}}